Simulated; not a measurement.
{"formula": "Cs2Li2GeS4", "space_group": "P-1", "property": "refractive index and optical absorption", "method": {"name": "r²SCAN+rVV10 by independent particles, moved to HSE06's gap, without excitons, local fields, phonons or spin–orbit coupling", "program": "dft", "known_error": "In our tests on 54 crystals with direct gaps over 1.2 eV, it missed the refractive index measured below the gap by 3% on average, while Abbe numbers were about a quarter too high, and absorption near the edge was often only half the measured."}, "notes": ["The onsets share the error of HSE06's gap. In our tests on 150 semiconductors to which it gave 1 to 4 eV, HSE06 missed the measured gap by 0.3 eV on average, and was up to about 1 eV too narrow in ionic ones.", "The remaining notes are on the crystal's structure and ground state.", "The gap in r²SCAN+rVV10 is typically 20 to 30% too narrow, by our tests."], "values": {"refractive_index_at_long_wavelengths": 1.98, "electronic_permittivity": 3.92, "refractive_index_at_589_nm": 2.04, "refractive_index_at_589_nm_by_polarisation": {"at 15° from b": 2.02, "at 13° from a": 2.05, "at 14° from c": 2.06}, "birefringence_at_long_wavelengths": 0.032, "birefringence_at_589_nm": 0.037, "abbe_number": 22, "onset_of_direct_absorption_at_1_per_μm_eV": 3.86, "onset_above_band_gap_eV": 0.19, "onset_of_direct_absorption_at_10_per_μm_eV": 4.31, "direct_absorption_at_589_nm_per_μm": 0, "efficiency_of_an_ideal_solar_cell_0.5_μm_thick_by_direct_absorption_percent": 0.3}, "structure": {"cell": {"a": 6.849, "b": 6.847, "c": 10.565, "alpha": 87.04, "beta": 75.11, "gamma": 86.48}, "sites": [["Cs", "2i", 0.0169, 0.3507, 0.2272], ["Cs", "2i", 0.2699, 0.205, 0.5563], ["Li", "2i", 0.2199, 0.0629, 0.9148], ["Li", "2i", 0.4251, 0.6889, 0.955], ["Ge", "2i", 0.3608, 0.8209, 0.2301], ["S", "2i", 0.1304, 0.8477, 0.1106], ["S", "2i", 0.2332, 0.698, 0.4256], ["S", "2i", 0.3786, 0.3668, 0.8854], ["S", "2i", 0.4979, 0.105, 0.2375]], "relaxed_in": "r²SCAN+rVV10", "starting_structure": "a guess, made by putting other elements into another crystal's structure, and relaxing or resizing it with learned potentials"}, "ground_state": {"method": "r²SCAN+rVV10", "program": "dft", "energy_above_hull_meV_per_atom": 0, "magnetic_order": "none"}, "notes_on_the_results": {"notes": ["Every transition is moved up by 0.70 eV, which makes the least direct gap 3.69 eV, as in HSE06. That is also its band gap, to within 0.02 eV.", "The transition across r²SCAN+rVV10's least direct gap, at Γ, is weak: its Kane energy 2|p|²/m is 0.41 eV, as a mean over polarisations. The first transition at that point whose mean Kane energy is 1 eV or more lies 0.46 eV higher.", "Some polarisation reaches 1 per μm at 3.72 eV, and at 4.12 eV all of them do, a spread of 0.41 eV. The first polarisation lies at 21° from a and the last at 48° from c, 79° apart.", "Up to 11 eV, the mean ε₂, smoothed by 0.1 eV, has a peak of 8.0 at 7.2 eV."]}, "run_times": {"this_property": ["HSE06 single point with band energies (18 atoms, 24 k-points, bands at 6 k-points): 20 s on 32 vCPUs (AMD EPYC).", "r²SCAN+rVV10 single point with independent-particle optics (18 atoms, 36 k-points, 148 bands, k·p interpolation between the k-points): 25 s on 16 vCPUs (AMD EPYC).", "r²SCAN+rVV10 single point with independent-particle optics (18 atoms, 36 k-points, 1 k-point for the optics, 38 empty bands): 21 s on 16 vCPUs (AMD EPYC).", "Together these used 23 vCPU-minutes."]}}